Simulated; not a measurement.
{"formula": "Ba3YMg4", "space_group": "P4/mmm", "property": "plasma frequency and Fermi velocity", "method": {"name": "r²SCAN", "program": "The DFT code and BoltzTraP2 26.3.1", "known_error": "In our tests on 28 metals, its plasma frequencies missed the measured ones by 13% in the median and were mostly too high, most of all in the magnets Fe and FeSn, at 1.7 and 2.6 times the measured."}, "notes": ["BoltzTraP2 interpolated the bands from 198 irreducible k-points. The sums over the Fermi surface are at 300 K, without spin–orbit coupling. The plasma frequency is Drude's, unscreened. All electrons are taken to have one mean free path λ, which isn't calculated. Correlations that make electrons heavier are left out.", "These are the figures of the magnetic order that is given, and can change much with that order."], "caution": "The crystal's structure or ground state is in some doubt; see the notes after the results.", "structure": {"cell": {"a": 4.142, "c": 17.53}, "sites": [["Ba", "1a", 0, 0, 0], ["Ba", "2g", 0, 0, 0.2681], ["Y", "1b", 0, 0, 0.5], ["Mg", "2h", 0.5, 0.5, 0.1329], ["Mg", "2h", 0.5, 0.5, 0.4063]], "relaxed_in": "r²SCAN", "starting_structure": "a calculated one from the Alexandria database"}, "values": {"plasma_frequency_eV": 3.08, "rms_fermi_velocity_1e5_m_per_s": 4.4, "resistivity_times_mean_free_path_1e-16_ohm_m2": 23.6, "lowest_plasma_frequency_eV": 2.28, "highest_plasma_frequency_eV": 3.41, "resistivity_times_mean_free_path_along_best_axis_1e-16_ohm_m2": 19.2, "resistivity_times_mean_free_path_along_worst_axis_1e-16_ohm_m2": 43.7, "spin_polarisation_of_current_percent": -5}, "ground_state": {"method": "r²SCAN", "program": "dft", "energy_above_hull_meV_per_atom": 42, "magnetic_order": "ferromagnetic", "kind_of_order_is_decided_in_this_method": false}, "notes_on_the_results": {"notes": ["The plasma frequency is 3.41 eV in the ab plane and 2.28 along c, with a root mean square of 3.08.", "The resistivity times λ is 19.2 × 10⁻¹⁶ Ω m² in the ab plane and 43.7 along c, with a harmonic mean of 23.6.", "The mean plasma frequency is 2.13 eV for the majority spin and 2.23 eV for the minority spin, which add in squares. In these sums the two spins have 0.33 and 0.38 states per eV and atom, with root-mean-square velocities of 4.47 and 4.34 × 10⁵ m/s. With one relaxation time, the current's spin polarisation is 5%, in favour of the minority spin.", "The remaining notes are on the crystal's structure and ground state.", "The magnetic order is undecided, since a rougher run with opposed spins, which are slight within the atomic spheres, ended near or below parallel spins and wasn't followed up. DFT often gives a metal weak moments that the real one lacks, so this one's may not be real."]}, "run_times": {"this_property": ["r²SCAN single point with band energies, 5 runs (8 atoms, 288 k-points, spin-polarised): from 12 s (bands at 40 k-points) to 44 s (bands at 320 k-points) on 16 vCPUs (AMD EPYC), summing to 2.2 min.", "BoltzTraP2, band interpolation and Boltzmann transport, 3 runs (8 atoms): from 4 s (17 bands, 40 irreducible k-points) to 6 s (17 bands, 198 irreducible k-points) on 4 vCPUs (Intel Xeon), summing to 15 s.", "Together these used 36 vCPU-minutes."]}}